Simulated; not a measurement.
{"formula": "BaSc2Te4", "space_group": "Pnma", "property": "point defect", "of": {"defect": "K on Ba's site"}, "method": {"name": "HSE06 supercell at one k-point, with the atoms held where r²SCAN+rVV10 left them after a search in PBEsol, and corrected for its size", "program": "VASP 6.6.1, with our DFT code for the band gap and the permittivities, and pydefect 0.10.1 for the correction"}, "notes": ["Charges from +1 to −1 were calculated, in a supercell of 84 atoms whose images lie 12.9 Å apart. There, at one mean-value k-point, away from Γ, VASP relaxed eight defect structures with PBEsol, and then, with r²SCAN+rVV10, the best at each charge that the defect held. A relaxation stops, often at its first step in the second functional, once it is predicted to gain under 4 meV more in the first or 8 meV in the second, and that gain is counted. One that runs out of steps may have up to 50 meV left. The size correction (after Kumagai and Oba) uses a static permittivity of 16 to 20 by axis.", "Only the nearest neighbours are listed, so longer bonds may be left out.", "A shallow level's depth isn't the hybrid's own, since the model takes its mass and permittivity from the study in r²SCAN.", "The remaining notes are on the crystal's structure and ground state.", "Without spin–orbit coupling, a narrow gap in r²SCAN+rVV10 of a compound of Sb, Te, Hg or Tl can be too wide as well as too narrow.", "With spin–orbit coupling a gap in r²SCAN+rVV10 is usually too narrow, so it needn't be nearer the real one than the gap without."], "caution": "Some of these results are doubtful; see the notes after them.", "structure": {"cell": {"a": 13.349, "b": 4.284, "c": 15.595}, "sites": [["Ba", "4c", 0.2374, 0.25, 0.1718], ["Sc", "4c", 0.0561, 0.25, 0.3904], ["Sc", "4c", 0.0804, 0.25, 0.9035], ["Te", "4c", 0.0882, 0.25, 0.5738], ["Te", "4c", 0.297, 0.25, 0.8502], ["Te", "4c", 0.3781, 0.25, 0.5264], ["Te", "4c", 0.4716, 0.25, 0.2845]], "relaxed_in": "r²SCAN+rVV10", "starting_structure": "a calculated one from the Materials Project"}, "values": {"host_band_gap_eV": 1.04, "stable_charges": [0, -1], "transition_levels": [{"charges": "0/-1", "above_valence_band_eV": 0.02, "below_conduction_band_eV": 1.02, "kind": "shallow acceptor"}]}, "ground_state": {"method": "r²SCAN+rVV10", "program": "our DFT code", "energy_above_hull_meV_per_atom": 0, "magnetic_order": "none"}, "notes_on_the_results": {"notes": ["VASP then ran HSE06 on two of the defect's structures and on the perfect cell, with the atoms held. Those are the states that were stable in r²SCAN or might become so, and the hybrid hasn't tested any other charge. The valence-band top is the perfect cell's highest level, moved by r²SCAN's step from its k-point to the true top, and the gap of 1.0 eV is HSE06's by our DFT code. These values leave out spin–orbit coupling, which narrows the ground state's gap by 0.22 eV.", "As the Fermi level rises through the gap, the defect's charge goes from 0 to −1. (0/−1) is shallow: no deeper state of its hole was found, and a hydrogen-like model with a calculated band mass of 0.45 free-electron masses binds it by roughly 0.019 eV. No positive state was found to be stable in the gap.", "Counting from the valence-band top, the study from r²SCAN+rVV10's energies, in the same gap, has (0/−1) shallow, about 0.019 eV from the valence-band top by a hydrogen-like model.", "At a charge of −1, it has 8 Te at 3.50 to 3.60 Å, 1 Sc at 4.10 Å and 2 Ba at 4.22 Å, where Ba had 8 Te at 3.48 to 3.61 Å, 1 Sc at 4.18 Å and 2 Ba at 4.28 Å.", "In HSE06 some of the charge is in a band at a charge of 0, so that state is left out.", "These further numbers aren't settled. A state at a charge of 0 isn't counted, since some of the charge is in a band. If it is counted, then by HSE06's own states, at 0 and −1, (0/−1) lies 0.09 eV inside the valence band. The energy of so spread a hole depends on the cell. At its one k-point, the perfect crystal's highest filled level lies 0.23 eV below the valence-band top, and the hole gains up to 0.05 eV by exchange with itself.", "The remaining notes are on the crystal's structure and ground state.", "The ground state's band edges weren't searched for again with spin–orbit coupling, so its gap with that may be too wide."], "on_the_method": {"known_error": "Only two deep acceptors' levels were checked, which were 0.06 and 0.13 eV deeper than measured."}}, "run_times": {"this_property": ["Our DFT code, r²SCAN single point, 2 runs (28 atoms): 23 s (12 k-points) and 91 s (60 k-points) on 4 vCPUs (Intel Xeon).", "Our DFT code, r²SCAN single point with band energies (28 atoms, 24 k-points, bands at 63 k-points): 4 s on one H100 GPU.", "Our DFT code, r²SCAN single point with band energies (28 atoms, 24 k-points, bands at 4 k-points): 67 s on 4 vCPUs (Intel Xeon Platinum 8375C).", "Our DFT code, HSE06 single point with band energies (28 atoms, 10 k-points, bands at 1 k-point): 4.8 min on 32 vCPUs (AMD EPYC).", "Our DFT code, r²SCAN single point with band energies (28 atoms, 24 k-points, bands at 4 k-points): 16 s on 16 vCPUs (AMD EPYC).", "Our DFT code, r²SCAN DFPT Γ-point phonons, permittivity and Born charges with their ground state (28 atoms, 60 k-points, further k-points of its own for the field's response): 9.6 min on 16 vCPUs (AMD EPYC).", "pydefect, finite-size charge corrections, 8 runs: 2 to 3 s each on 4 vCPUs, summing to 22 s.", "Its runs, timed or not, include those on the perfect crystal, and the semilocal search for the defect's structures."]}}